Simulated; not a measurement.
{"formula": "KCu2MoCl8", "space_group": "P-1", "property": "orbital make-up of the electronic states", "method": {"name": "r²SCAN+U+rVV10 (U = 2.7 eV on Mo), with Löwdin's projections of the states", "program": "our DFT code", "known_error": "In our tests on eleven compounds of Cr to Ni, VASP's U, which acts on other orbitals than our DFT code's, gave the d states 1 to 9 points more of the valence edge, in one made the lowest empty state another band's, and moved the d states' centre up by up to 0.4 eV and the anion's p down by up to 0.6 in the five where those were compared, while another choice of orbitals often changes a share by 10 to 60% of itself."}, "notes": ["Our DFT code projects the states on free atoms' orbitals, made orthogonal by Löwdin's method, and our own script averages over energy, so counts and shares are approximate.", "A shell's centre is the mean energy of the middle 80% of its filled states, over all its element's atoms, and its marks are the means around their 10% and 90% points. Its count includes its share of the bonds, so a formally empty shell has one too.", "Energies are from the valence-band top, and states are counted down to −12 eV, or −17 for K 3p, Mo 4d and Cl 3p. A shell may have gaps between its marks, so its centre is a mean and needn't be a level. Weight in a distant band can pull a mark far out, and the centre too.", "The U lowers the filled states of the shell that it acts on and raises the empty ones, so these figures depend on its size.", "The shares of the highest filled and the lowest empty state are means over any states that are degenerate with them. Those within 0.3 eV can differ, since a flatter band nearby can outweigh that state.", "The rest of the states lies in shells that aren't named, such as most elements' outer s, or in no orbital, as between the atoms. Most metals' empty p shells aren't projected on, so their neighbours' counts and shares take in part of that weight.", "The remaining notes are on the crystal's structure and ground state.", "r²SCAN binds monovalent Cu in halides too weakly against divalent Cu and the metal, by 0.3 to 0.5 eV for each Cu atom in our tests against measurement. So it makes the real CuCl, CuBr and CuI unstable, and halides with less Cu too stable.", "r²SCAN+U+rVV10 can choose the wrong magnetic order, or give one to a crystal that really has none."], "caution": "The crystal's structure or ground state is in some doubt; see the notes after the results.", "values": {"filled_shells": {"K 3p": {"electrons_per_atom": 6.0, "centre_eV": -12.7, "lower_mark_eV": -12.8, "upper_mark_eV": -12.6}, "Cu 3d": {"electrons_per_atom": 9.5, "centre_eV": -1.63, "lower_mark_eV": -3.8, "upper_mark_eV": -0.6}, "Mo 4d": {"electrons_per_atom": 4.4, "centre_eV": null, "lower_mark_eV": null, "upper_mark_eV": -1.2}, "Cl 3p": {"electrons_per_atom": 5.5, "centre_eV": -3.2, "lower_mark_eV": -5.0, "upper_mark_eV": -1.2}}, "shares_within_0.3_eV_of_the_valence_band_top_percent": {"Cu 3d": 65, "Cl 3p": 30, "Mo 4d": 3, "the rest": 3}, "shares_within_0.3_eV_of_the_conduction_band_bottom_percent": {"Cl 3p": 34, "Mo 4d": 33, "Cu 3d": 29, "the rest": 3}, "shares_of_the_highest_filled_state_percent": {"Cu 3d": 56, "Cl 3p": 31, "Mo 4d": 9, "the rest": 4}, "shares_of_the_lowest_empty_state_percent": {"Cu 3d": 63, "Cl 3p": 29, "Mo 4d": 4, "the rest": 4}, "other_spins_edge_below_the_valence_band_top_eV": 0.42, "other_spins_edge_above_the_conduction_band_bottom_eV": 1.59, "top_and_bottom_have_opposite_spins": false}, "structure": {"cell": {"a": 5.982, "b": 6.448, "c": 8.268, "alpha": 71.24, "beta": 80.2, "gamma": 82.89}, "sites": [["K", "1a", 0, 0, 0], ["Cu", "2i", 0.4686, 0.5261, 0.8169], ["Mo", "1g", 0, 0.5, 0.5], ["Cl", "2i", 0.0846, 0.507, 0.7794], ["Cl", "2i", 0.1518, 0.8424, 0.3645], ["Cl", "2i", 0.365, 0.3094, 0.4532], ["Cl", "2i", 0.5017, 0.7723, 0.9553]], "relaxed_in": "r²SCAN+U+rVV10 (U = 2.7 eV on Mo)", "starting_structure": "a calculated one from the Alexandria database"}, "ground_state": {"method": "r²SCAN+U+rVV10", "program": "our DFT code", "energy_above_hull_meV_per_atom": 88, "magnetic_order": "ferrimagnetic"}, "notes_on_the_results": {"notes": ["Part of Mo 4d lies far down, among the s bands, which pull its lower mark down to −8.5 eV, and can pull its centre too, which comes out at −4.00 eV, so neither is given as a value.", "The highest energy at which K 3p holds most of the states is −12.61 eV, and the next band begins 6.70 eV above that.", "The remaining notes are on the crystal's structure and ground state.", "The electrons with a U may settle in several states, and this is the lowest that a search found in this cell.", "The gap in r²SCAN+U+rVV10 may be too narrow, but a U on Mo or W can also open a gap in a crystal that is really a metal."]}, "run_times": {"this_property": ["Our DFT code, r²SCAN+U+rVV10 single point with density of states (12 atoms, 100 k-points, 630-point k-mesh for the density of states, spin-polarised): 2.6 min on 16 vCPUs (Intel Xeon)."]}}